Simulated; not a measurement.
{"step": "Si• + H₂ → Si–H + H", "site": "a dangling bond on Si, backed by one Ge, one O and one Si", "place": "0.6 Å into the Si₀.₇₅Ge₀.₂₅ from interface 1, the upper (001) face of Si₀.₇₅Ge₀.₂₅ under SiO₂", "stack": "HfO₂/SiO₂ on Si₀.₇₅Ge₀.₂₅(001)", "series": ["a molecule that passivates one dangling bond and frees an H atom (at H102, a dangling bond on Si, backed by one Ge, one O and one Si) in a stack of HfO₂/SiO₂ on Si₀.₇₅Ge₀.₂₅(001), by the molecule", "the step X• + H₂ → X–H + H (X is the site's own atom), at the dangling bonds in a stack of HfO₂/SiO₂ on Si₀.₇₅Ge₀.₂₅(001)", "X• + H₂ → X–H + H (X is the site's own atom), at the dangling bond that H102 leaves in a stack of HfO₂/SiO₂ on Si(001), and in stacks of the same bonding, by the channel's share of Ge"], "model": "The clean cell has 289 atoms and is 10.9 × 10.9 Å in the plane. It repeats 16 Å of Si₀.₇₅Ge₀.₂₅, 6 Å of amorphous SiO₂, 10 Å of amorphous HfO₂ and 6 Å of amorphous SiO₂, with no vacuum. The cell is a periodic stack of 16 Å of Si₀.₇₅Ge₀.₂₅(001), at Si's r²SCAN lattice in the plane, and 10 Å of amorphous HfO₂, of about 9.5 g/cm³, with 6 Å of amorphous SiO₂ between them on each side. The alloy is ordered, and its outermost plane on each face is all Si. The channel's two faces have 24 Si–O and 4 Si–H bonds, and 2 Si–Si between their own atoms. The film has just enough oxygen to close every shell. The learned potentials NEP89 and PET-MAD melted the film and cooled it over about 160 ps, with restraints that kept the faces' chosen bonds, the layers and a small dipole, and kept it from crystallising. It was chosen from several such quenches for a clean gap and a weak field in the channel, in r²SCAN, as HfO₂/SiO₂ on Si(001), whose elements were then changed. r²SCAN made and undid 12 defects in it, to let it settle, and relaxed its atoms and its period. A real interface has many local structures, and this is only one model.", "method": "Plane-wave PAW DFT in our DFT code, with waves that fade out about a cutoff of 510 eV and end at 561, the one k-point (¼, ¼, ¼) and 0.01 eV of Gaussian smearing. A model of springs sketched routes for this step, with its possible partners and the sides from which they meet. A learned potential followed those, and proposed 2 routes. The meta-GGA r²SCAN took a single point at each one's top, and relaxed the ends of each, with all atoms free in a fixed lattice. It ran a climbing-image nudged elastic band of five inner images on 1 of them. The screened hybrid HSE06 then relaxed that route's ends and band again. The values in the double range-separated hybrid HISS and the long-range corrected hybrid LC-ωPBE are single points on HSE06's structures. The values in r²SCAN+rVV10 and the GGA RPBE are single points on r²SCAN's structures. The periodic images of each stage's fitted dipole are removed by this study's own model of layered dielectrics. Every functional's start, top and end were solved with a search for lower electronic states. This is one step at one site of one model, and another mechanism can be lower. The energies have no vibrations, tunnelling or temperature.", "known_errors": "Against 10 measured activation energies of H₂'s reaction with dangling bonds and of the H's loss, with zero-point terms, HSE06 was 0.35 eV off on average (16% of their size). That missed our marks, but beat predicting no change between like cases. The others' mean misses were: HISS 0.36 eV (17%), r²SCAN 0.39 eV (18%). At the Si and Ge of a channel, its barriers counted from H₂ in the gas were on average 0.33 eV too low (21%), and its energies to free an H atom 0.48 eV too high (18%). Some of the measured barriers count from H₂ dissolved in the oxide, which could move that first error by 0.1 eV (6%) either way. Those are all in Si, SiGe, SiC or SiO₂, and no other material's, passivant's or step's energy was checked. In 162 cases drawn at random, a wider search from another seed found a top over 0.1 eV lower in r²SCAN for 11, by up to 1.05 eV (65% of its barrier). In 124 cases, VASP's r²SCAN barrier on the same structures differed by 0.01 eV on average (0.9%). A site alone was relaxed once from the clean stack's structure, with no search for lower forms. ", "notes": ["In HSE06 and r²SCAN the H that is given off ends bonded to Si84, and not as a free atom.", "In r²SCAN, r²SCAN+rVV10 and RPBE the end has a hole in the stack's own bands, or on atoms further from the site. Its energy then may depend on this thin cell, so no barrier or reaction energy uses it."], "conventions": "The reaction energy is the end's less the start's. Each is this route's own local minimum, with the reactants or the products side by side, and their lowest form can lie well under it. Atoms keep their numbers in the clean stack, but for added ones and the site's own H, which follow those, and z runs across the layers. Each near atom is given in one periodic image, so a bond may cross the cell's edge. An IAO charge is an atom's charge in our DFT code's intrinsic atomic orbitals.", "bonds_in_HSE06": {"broken": ["Ge79–Si84", "H290–H291"], "formed": ["Si84–H291", "Si91–H290"]}, "barrier_eV": {"HSE06": 0.86, "HISS": 1.03, "LC-ωPBE": 1.15, "r²SCAN": 0.81, "r²SCAN+rVV10": 0.8, "RPBE": 0.77}, "reverse_barrier_eV": {"HSE06": 0.85, "HISS": 1.02, "LC-ωPBE": 1.13}, "reaction_energy_eV": {"HSE06": 0.01, "HISS": 0.01, "LC-ωPBE": 0.02}, "eV over the neutral dangling bond alone and H₂ in the gas": {"start": {"HSE06": 0.15, "HISS": 0.11, "LC-ωPBE": 0.14, "r²SCAN": 0.09, "r²SCAN+rVV10": -0.01, "RPBE": 0.39}, "top": {"HSE06": 1.01, "HISS": 1.14, "LC-ωPBE": 1.29, "r²SCAN": 0.89, "r²SCAN+rVV10": 0.79, "RPBE": 1.15}, "end": {"HSE06": 0.16, "HISS": 0.12, "LC-ωPBE": 0.16}}, "eV over the neutral passivated site alone and a free H atom": {"start": {"HSE06": -0.87, "HISS": -0.82, "LC-ωPBE": -0.74, "r²SCAN": -1.04, "r²SCAN+rVV10": -1.11, "RPBE": -0.9}, "top": {"HSE06": -0.01, "HISS": 0.21, "LC-ωPBE": 0.41, "r²SCAN": -0.23, "r²SCAN+rVV10": -0.3, "RPBE": -0.13}, "end": {"HSE06": -0.86, "HISS": -0.81, "LC-ωPBE": -0.71}}, "reaction_energy_between_the_separated_parts_eV": {"HSE06": 1.02, "HISS": 0.93, "LC-ωPBE": 0.88, "r²SCAN": 1.13, "r²SCAN+rVV10": 1.1, "RPBE": 1.28}, "agreement_of_the_functionals": {"spread_of_the_barrier": "0.38 eV, or 44% of HSE06's barrier", "all_give_the_reaction_energy_one_sign": true}, "paths": {"HSE06": {"distance_along_it_angstrom": [0.0, 0.31, 1.06, 2.09, 3.02, 3.62, 4.33], "uncorrected_energy_eV": [0.0, 0.01, 0.02, 0.16, 0.86, 0.18, 0.01], "lengths_angstrom": {"Ge79–Si84": [2.41, 2.41, 2.4, 2.4, 2.54, 2.69, 2.86], "Si84–H291": [3.4, 3.54, 3.03, 2.54, 1.98, 1.55, 1.53], "Si91–H290": [2.8, 2.86, 2.64, 2.29, 1.66, 1.49, 1.47], "H290–H291": [0.75, 0.74, 0.75, 0.76, 1.18, 1.98, 2.43]}}, "r²SCAN": {"distance_along_it_angstrom": [0.0, 0.86, 1.23, 2.46, 3.24, 4.11, 5.26], "uncorrected_energy_eV": [0.0, 0.02, 0.02, 0.05, 0.19, 0.81, 0.01], "lengths_angstrom": {"Ge79–Si84": [2.41, 2.41, 2.41, 2.4, 2.4, 2.56, 2.78], "Si84–H291": [3.45, 3.84, 3.75, 2.88, 2.52, 1.94, 1.53], "Si91–H290": [2.83, 3.3, 3.02, 2.54, 2.26, 1.68, 1.48], "H290–H291": [0.74, 0.74, 0.74, 0.75, 0.76, 1.16, 2.46]}}}, "hydrogen's_vibrations_in_r²SCAN": {"moving_atoms_with_all_others_held": ["H290", "H291"], "harmonic_modes_per_cm": {"start": [139, 185, 328, 390, 443, 4357], "top": ["1491i", 509, 586, 792, 945, 1368], "end": [505, 640, 678, 806, 1870, 2213], "H₂ in the gas": [4437]}, "zero_point_energy_to_add_eV": {"barrier": {"H": -0.102, "D": -0.072}, "top_over_H₂_in_the_gas": {"H": -0.01, "D": -0.01}, "reverse_barrier": {"H": -0.156, "D": -0.11}, "reaction_energy": {"H": 0.054, "D": 0.038}}}, "rates": {"about": "Estimates as (kT/h) exp(−barrier/kT), with any zero-point term above, and with no entropy or tunnelling. They are for atoms that already lie as at that end, so the supply of a reactant isn't in them. A barrier under 0.15 eV has none, nor has a path with no top between its ends, or an end that is held or that lies over a dip. The isotope ratio is from the harmonic partition functions of the modes above. An error of 0.1 eV is a factor of 18 at 125 °C, and of 6 at 400 °C.", "forward at 125 °C": {"log10_per_second": {"HSE06": 3.3, "HISS": 1.2, "LC-ωPBE": -0.3, "r²SCAN": 4.0, "r²SCAN+rVV10": 4.1, "RPBE": 4.5}, "spread_in_decades": 4.8, "rate_over_that_with_D_for_every_moving_H": 4.5}, "forward at 400 °C": {"log10_per_second": {"HSE06": 7.5, "HISS": 6.2, "LC-ωPBE": 5.3, "r²SCAN": 7.8, "r²SCAN+rVV10": 7.9, "RPBE": 8.1}, "spread_in_decades": 2.8, "rate_over_that_with_D_for_every_moving_H": 2.9}, "reverse at 125 °C": {"log10_per_second": {"HSE06": 4.1, "HISS": 2.0, "LC-ωPBE": 0.6}, "spread_in_decades": 3.5, "rate_over_that_with_D_for_every_moving_H": 3.8}, "reverse at 400 °C": {"log10_per_second": {"HSE06": 8.0, "HISS": 6.7, "LC-ωPBE": 5.9}, "spread_in_decades": 2.1, "rate_over_that_with_D_for_every_moving_H": 2.2}}, "electrons_in_HSE06": {"gap of Si₀.₇₅Ge₀.₂₅, eV": 0.91, "start": {"iao_charges": {"H290": -0.01, "H291": 0.01, "Si91": 0.54}, "hirshfeld_spins": {"Si91": 0.52}, "localised orbitals over the valence edge of Si₀.₇₅Ge₀.₂₅": [{"eV": -0.1, "spin": "up", "filling": 1.0, "largest_shares": {"Si91": 0.3, "Si88": 0.07, "Ge81": 0.07, "Ge73": 0.05}}]}, "top": {"iao_charges": {"H290": -0.06, "H291": -0.05, "Si91": 0.66}, "hirshfeld_spins": {"H291": 0.19, "Si91": 0.18, "Ge79": 0.1, "Si92": 0.07}, "localised orbitals over the valence edge of Si₀.₇₅Ge₀.₂₅": [{"eV": -0.26, "spin": "up", "filling": 1.0, "largest_shares": {"H291": 0.12, "Ge79": 0.08, "Si91": 0.08, "H290": 0.06}}, {"eV": 0.76, "spin": "down", "filling": 0.0, "largest_shares": {"H291": 0.18, "Si91": 0.09, "Ge79": 0.09, "H290": 0.07}}]}, "end": {"iao_charges": {"H290": -0.1, "H291": -0.07, "Si91": 0.69}, "hirshfeld_spins": {"Ge79": 0.33, "H291": 0.08, "Si84": 0.08, "Si92": 0.05}, "localised orbitals over the valence edge of Si₀.₇₅Ge₀.₂₅": [{"eV": 0.52, "spin": "down", "filling": 0.0, "largest_shares": {"Ge79": 0.27, "H291": 0.08, "Si84": 0.07, "Si92": 0.05}}]}}, "ends_in_HSE06": {"start": [{"atom": "H290", "bonds_angstrom": {"H291": 0.745}}, {"atom": "H291", "bonds_angstrom": {"H290": 0.745}}, {"atom": "Si91", "bonds_angstrom": {"O97": 1.657, "Si88": 2.322, "Ge81": 2.349}, "bond_angles_degrees": [107.6, 107.7, 112.1]}], "end": [{"atom": "H290", "bonds_angstrom": {"Si91": 1.474}}, {"atom": "H291", "bonds_angstrom": {"Si84": 1.525}}, {"atom": "Si91", "bonds_angstrom": {"H290": 1.474, "O97": 1.66, "Si88": 2.322, "Ge81": 2.344}, "bond_angles_degrees": [107.6, 108.0, 108.1, 110.0, 110.4, 112.7]}]}, "near_atoms_in_HSE06_angstrom": {"start": {"H291": [0.31, -0.12, 1.74], "H290": [-0.37, -0.29, 1.5], "Si84": [1.8, 0.61, -1.24], "Si91": [-2.46, -1.11, -0.18], "Si92": [0.83, 2.49, -0.1], "O103": [0.07, 2.43, 1.38], "Si76": [0.53, -0.76, -2.72], "Ge81": [-0.87, -2.22, -1.51], "O106": [2.71, -0.92, 1.44], "O101": [0.67, -3.06, 1.16], "Si95": [3.4, -0.55, 0.01], "Si90": [0.21, -3.82, -0.2], "Si88": [-3.59, 0.54, -1.36], "O272": [-1.36, -2.37, 2.78], "Si119": [0.18, -2.95, 2.69], "Si275": [-1.15, 3.08, 2.24], "O97": [-3.58, -2.23, 0.3], "O205": [-2.08, 1.94, 2.91], "O129": [-3.21, -0.41, 2.69], "O236": [1.4, -2.11, 3.35], "Si160": [2.89, -1.68, 2.85], "Ge79": [3.24, 1.88, -2.68], "Si175": [-3.5, 1.17, 2.91], "Si217": [-2.8, -1.84, 3.35], "Si94": [-4.67, -3.38, -0.14]}, "top, those over 0.1 Å from the start": {"H291": [0.0, 0.0, 0.0], "H290": [-1.04, -0.36, 0.43], "Si84": [1.58, 0.51, -1.08], "Si91": [-2.34, -1.12, -0.28], "Ge81": [-0.88, -2.32, -1.65], "O97": [-3.46, -2.18, 0.34], "Ge79": [3.15, 1.78, -2.62], "Si94": [-4.59, -3.31, -0.11]}, "end, those over 0.1 Å from the start": {"H291": [0.58, -0.27, 0.05], "H290": [-1.69, -0.51, 0.9], "Si84": [1.52, 0.41, -0.94], "O106": [2.82, -0.99, 1.47]}}, "other_routes_in_r²SCAN": ["Its end relaxed to quite another structure."], "run_times": ["r²SCAN relaxation in our DFT code (289 atoms): 197 s on 16 vCPUs (AMD EPYC).", "r²SCAN single point with a search for lower states in our DFT code, 5 runs (288 to 290 atoms): 242 to 583 s each on 32 vCPUs (AMD EPYC, Intel Xeon).", "sketches of the reaction's routes from a model of springs: 4 s on 2 vCPUs (AMD EPYC).", "searches for saddles and their ends with a learned potential, and not DFT (290 atoms): 56 s on one shared H100.", "r²SCAN single point in our DFT code, 2 runs (290 atoms): 97 to 114 s each on 32 vCPUs (AMD EPYC).", "r²SCAN relaxation of a reaction's end in our DFT code, 5 runs (288 to 290 atoms): 208 to 753 s each on 32 vCPUs (AMD EPYC, Intel Xeon).", "r²SCAN elastic band in our DFT code (290 atoms): 3,160 s on 32 vCPUs (Intel Xeon).", "HSE06 relaxation in our DFT code (289 atoms): 642 s on 32 vCPUs (AMD EPYC).", "HSE06 single point with a search for lower states in our DFT code, 5 runs (288 to 290 atoms): 63 to 87 s each on one H200.", "HSE06 relaxation of a reaction's end in our DFT code, 3 runs (288 to 290 atoms): 37 to 43 s each on one H200.", "HSE06 elastic band in our DFT code (290 atoms): 393 s on one H200.", "HISS single point with a search for lower states in our DFT code, 4 runs (288 to 290 atoms): 80 to 84 s each on one H200.", "HISS single point with a search for lower states in our DFT code (289 atoms): 105 s on one H100.", "RPBE single point with a search for lower states in our DFT code, 5 runs (288 to 290 atoms): 91 to 212 s each on 32 vCPUs (AMD EPYC, Intel Xeon).", "r²SCAN+rVV10 single point with a search for lower states in our DFT code, 5 runs (288 to 290 atoms): 119 to 415 s each on 32 vCPUs (AMD EPYC, Intel Xeon).", "LC-ωPBE single point with a search for lower states in our DFT code, 5 runs (288 to 290 atoms): 138 to 163 s each on one H200.", "r²SCAN displacements of hydrogen in our DFT code, 3 runs (290 atoms): 984 to 1,291 s each on 32 vCPUs (Intel Xeon)."]}